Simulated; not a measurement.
{"formula": "SrLaSeS", "space_group": "R3m", "property": "Bader charges", "method": {"name": "r²SCAN+rVV10, with Bader's analysis of the density", "program": "our DFT code", "known_error": "In our tests on over 100 crystals, our DFT code's and VASP's mean charges of an element differed by 0.01 e in the median, and by about 0.3 e at most, in perchlorates, where our DFT code's match a calculation with all the electrons."}, "notes": ["A Bader charge is not an oxidation state: in a salt it's usually smaller, and in an alloy it also counts how the atoms share the space.", "Our own script averages the atoms' charges, and gives any maximum of the density on a bond between two like atoms of a non-metal or metalloid to those atoms.", "Electrons between the atoms, as in an electride, count as an atom's unless the density has a maximum there."], "structure": {"cell": {"a": 4.238, "c": 21.191}, "sites": [["Sr", "3a", 0, 0, 0], ["La", "3a", 0, 0, 0.4929], ["Se", "3a", 0, 0, 0.2454], ["S", "3a", 0, 0, 0.7475]], "relaxed_in": "r²SCAN+rVV10", "starting_structure": "a calculated one from the Alexandria database"}, "values": {"mean_charges_e": {"Sr": 1.44, "La": 1.63, "Se": -1.5, "S": -1.57}, "mean_basin_volumes_Å3": {"Sr": 18.9, "La": 23.3, "Se": 35.7, "S": 31.9}}, "ground_state": {"method": "r²SCAN+rVV10", "program": "our DFT code", "energy_above_hull_meV_per_atom": 76, "magnetic_order": "none"}, "run_times": {"this_property": ["Our DFT code, r²SCAN+rVV10 single point with Bader charges (4 atoms, 2,048 k-points): 31 s on 4 vCPUs (AMD EPYC)."]}}